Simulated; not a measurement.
{"property": "formation energy and charge levels of a defect in a 2D semiconductor or insulator", "host": "monolayer PdS₂ (pentagonal)", "formula": "PdS2", "defect": "Ni on a site of Pd", "symbol": "Ni_Pd", "series": ["Atoms on a site of Pd, in monolayer PdS₂, with what is put in changing", "Monolayers with Ni on the site of a cation, with the host changing"], "method": "Plane-wave PAW DFT in our DFT code, on a free-standing monolayer that repeats only in its plane, with no symmetry and no vibrations. r²SCAN+rVV10 made 67 rough relaxations in a cell of 48 sites at one k-point, from different sites, remade bonds, random moves and net spins, and from the lowest neutral shapes among 120 relaxations in the learned potential PET-MAD and in another. r²SCAN+rVV10 relaxed the lowest few at each charge in the main cell of 72 sites at Γ, and HSE06, which has no dispersion here, relaxed the lowest few of those, and each charge's shape at the next. r²SCAN+rVV10 also tried HSE06's lowest. rev-vdW-DF2 relaxed only r²SCAN+rVV10's lowest, or failing that HSE06's. Each of these three functionals has its own lattice, which is held. Forces were brought under 0.025 eV/Å. The charges from −2 to +2 were tried. The screened hybrid is a single point on HSE06's structure. It is r²SCAN with a share of exact exchange that follows the sheet's calculated screening, from 7% at short range to 100% at long range. Spin–orbit coupling is only in the values that name it, which are single points with any moment along the normal. Each listed charge's lowest state in the main cell was tested by our DFT code's search for lower electronic states. A charged cell is corrected to a lone defect by our own form of the dielectric-slab correction (after Komsa and others, Phys. Rev. X 4, 031044), with r²SCAN+rVV10's static polarisabilities and the far atoms' potentials.", "lab_check_and_known_error": "This kind missed its lab check for levels, sites and ionisation energies, and passed it for the type of doping. The levels were measured by tunnelling in Mo and W dichalcogenides on substrates, while these sheets are free, and are themselves uncertain by 0.1 to 0.35 eV. With spin–orbit shifts added, HSE06's one-electron levels missed 21 measured depths by 0.30 eV on average (14% of the gap, against a mark of 10%), mostly by being shallower, and ordered 87% of clearly different pairs rightly. Its charge transition levels missed 12 by 0.29 eV (15%), the screened hybrid's by 0.27 (14%), and both ordered only 55% rightly. HSE06 had the measured type of doping in 24 of 26 cases, and the site, shape or spin in 10 of 14, some of them measured on thicker crystals, and two hosts' ionisation energies missed by 3% on average. Before doubtful measurements were set aside those were 25 of 29, 10 of 15 and, for three hosts, 6%. No formation energy was checked against a measurement. In r²SCAN+rVV10, and mostly in Mo and W dichalcogenides, a cell about twice as large moved formation energies and levels by 0.02 eV on average (under 1% of the mean energy or gap), though a shallow carrier's can move by 0.2. In that functional VASP repeated 49 formation energies to 0.02 eV on average (0.7% of their mean size), and 99 levels to under 0.01 eV (0.3% of the gap). In 59 cases from across this kind, a search with three times the starts found an HSE06 state that was over 0.1 eV lower (4% of a typical gap) at 10 of 195 charges, by up to 0.85 eV, though at none in a Mo or W dichalcogenide.", "definitions": "A defect counts as named while its guests stay near their sites and no other atom leaves its own by most of a bond. Other defects of the same atoms, such as swaps, weren't searched in full. Charge transition levels are thermodynamic, between the lowest shapes and spins found at each charge, and include the weakly screened energy of charging a sheet in vacuum. Of the band gaps, only the screened hybrid's and G₀W₀'s have that energy too, so a level just beyond another method's edge (a negative depth) can be inside a free sheet's gap. The screened hybrid's depths can be a few tenths of an eV too large, as its gap is mostly wider than G₀W₀'s and lacks spin–orbit coupling. A substrate or a dielectric would narrow the gap, and make donors and acceptors shallower. A carrier spreads over the cell if its mean weight on the outer half of the atoms is over 60% of that on all. A charge that is only such a carrier isn't counted, and a method that doesn't hold a charge has no value for its levels. A defect that is positive at mid-gap acts as a donor, and one that is negative as an acceptor, while a neutral one may still be a deep trap. There two charges are given where a level lies within 0.1 eV, and a neutral defect's spread carrier counts as given up. The screening length is 2π times the in-plane polarisability. One-electron levels are Kohn–Sham eigenvalues above that method's valence band, aligned by the far atoms with no charge correction. They're among the ten bands on either side of the last filled one, less those that spread over the cell. Without spin or spin–orbit coupling each holds two electrons. HSE06's solid reservoirs have r²SCAN+rVV10's cells, which are scaled to its own minimum unless they hold layers, chains or molecules. In a limit that is rich in one of the host's elements, the monolayer sets the other's, and no further compound is considered. A method in which the monolayer is unstable against its elements has no such limits. Heights count from the bent sheet, and nearest atoms are in Å from the defect's middle, with z along the normal. Moments are Hirshfeld's. A small v is a vacancy.", "notes": ["HSE06 suits metals poorly, so its formation energies that rest on metallic Pd are less sure, though the levels don't rest on that. In HSE06, r²SCAN+rVV10 and rev-vdW-DF2 that metal has a cohesion of about 3.0, 4.4 and 4.0 eV an atom.", "The functionals differ over magnetic metals, and HSE06 suits them least, so formation energies from metallic Ni are less sure, though the levels don't rest on that. In HSE06, r²SCAN+rVV10 and rev-vdW-DF2 that metal has 0.9, 0.7 and 0.6 μB, and a cohesion of 3.4, 4.8 and 4.9 eV an atom.", "At the charge +2, r²SCAN+rVV10 didn't hold a further hole at the defect.", "In r²SCAN+rVV10 the level to the charge +1 lies well inside the valence band, and isn't listed.", "At the charge -2, HSE06 didn't hold a further electron at the defect.", "In the screened hybrid the charge -1 is stable over less than 0.15 eV, which is within the method's error."], "host_values": {"lattice_constants_Å": {"HSE06": [5.427, 5.524], "r²SCAN+rVV10": [5.407, 5.526], "rev-vdW-DF2": [5.435, 5.551]}, "bonds_in_HSE06_Å": {"S–S": [2.08], "Pd–S": [2.31, 2.32]}, "band_gap_eV": {"HSE06": 2.19, "screened hybrid": 2.76, "r²SCAN+rVV10": 1.44, "rev-vdW-DF2": 1.3, "r²SCAN+rVV10 with spin–orbit coupling": 1.41, "G₀W₀ from r²SCAN, on HSE06's structure": 2.49}, "valence_band_from_the_vacuum_eV": {"HSE06": -6.2, "screened hybrid": -6.53, "r²SCAN+rVV10": -5.75, "rev-vdW-DF2": -5.78, "r²SCAN+rVV10 with spin–orbit coupling": -5.75}, "static_screening_length_in_r²SCAN+rVV10_Å": 24.8, "formation_energy_eV_per_formula_unit": {"HSE06": -1.29, "r²SCAN+rVV10": -0.65, "rev-vdW-DF2": -0.58}}, "formation_energy_when_neutral_eV": {"from fcc Ni and fcc Pd": {"HSE06": 0.15, "r²SCAN+rVV10": 0.08, "rev-vdW-DF2": 0.07}, "on the two limits": "They are lower bounds, since a guest's own compounds with the host's elements may form first, which can raise them by several eV.", "S-rich, with Ni from fcc Ni": {"HSE06": -1.14, "r²SCAN+rVV10": -0.56, "rev-vdW-DF2": -0.51}, "Pd-rich, with Ni from fcc Ni": {"HSE06": 0.15, "r²SCAN+rVV10": 0.08, "rev-vdW-DF2": 0.07}}, "charge_with_the_Fermi_level_at_mid_gap": {"HSE06": "0", "screened hybrid": "0", "r²SCAN+rVV10": "0", "rev-vdW-DF2": "0"}, "charges_stable_within_the_gap": {"HSE06": [0], "screened hybrid": [0, -1]}, "charge_transition_levels": [{"transition": "(0/-1)", "from_the_vacuum_eV": {"HSE06": -3.91, "screened hybrid": -3.88, "r²SCAN+rVV10": -3.92, "rev-vdW-DF2": -4.08, "r²SCAN+rVV10 with spin–orbit coupling": -3.92}, "above_the_valence_band_eV": {"HSE06": 2.29, "screened hybrid": 2.65, "r²SCAN+rVV10": 1.83, "rev-vdW-DF2": 1.7, "r²SCAN+rVV10 with spin–orbit coupling": 1.83}, "below_the_conduction_band_eV": {"HSE06": -0.1, "screened hybrid": 0.11, "r²SCAN+rVV10": -0.39, "rev-vdW-DF2": -0.4, "r²SCAN+rVV10 with spin–orbit coupling": -0.41}}], "agreement_of_the_methods": "HSE06, r²SCAN+rVV10 and rev-vdW-DF2 agree on the sign of the formation energy from the elements, and span 0.08 eV, or 53% of the largest. HSE06, screened hybrid, r²SCAN+rVV10 and rev-vdW-DF2 agree on its charge at mid-gap. From the vacuum, the 4 functionals' (0/-1) levels span 0.20 eV, or 9% of HSE06's gap.", "states": [{"charge": 0, "method": "HSE06", "net_spin_μB": 0, "structure": "One Ni lies on a site of Pd, with 4 S at 2.21 Å.", "Bader_charges_e": ["Ni +0.60"], "one_electron_levels_in_the_gap_eV": {"HSE06": [], "r²SCAN+rVV10 with spin–orbit coupling": ["0.07 (×2): filled", "1.41 (×2): empty"]}, "nearest_atoms": ["Ni 0.00 0.00 0.00", "S 0.57 -2.06 -0.52", "S -0.57 2.06 0.52", "S -2.07 -0.58 0.52", "S 2.06 0.59 -0.53", "S 3.25 -0.60 0.72", "S -3.25 0.60 -0.73", "S -0.58 -3.35 0.66", "S 0.57 3.35 -0.66"]}, {"charge": -1, "method": "HSE06", "net_spin_μB": 1, "structure": "One Ni lies on a site of Pd, with 4 S at 2.27 (×2) and 2.31 (×2) Å.", "largest_moments_μB": ["Ni 0.79"], "Bader_charges_e": ["Ni +0.54"], "one_electron_levels_in_the_gap_eV": {"HSE06": ["0.01: up, filled, 70% on S, 29% on Pd", "0.13: up, filled, 71% on S, 28% on Pd", "0.31: up, filled, 57% on S, 23% on Ni, 20% on Pd", "1.36: up, filled, 62% on S, 24% on Ni, 14% on Pd", "0.02: down, filled, 70% on S, 28% on Pd", "0.14: down, filled, 71% on S, 27% on Pd", "0.28: down, filled, 63% on Ni, 29% on S, 8% on Pd", "0.37: down, filled, 75% on Ni, 19% on S, 5% on Pd", "0.64: down, filled, 61% on Ni, 30% on S, 9% on Pd"], "r²SCAN+rVV10 with spin–orbit coupling": ["0.12: filled", "0.19: filled", "0.27: filled", "0.48: filled", "1.34: filled"]}, "charge_correction_eV": 0.71, "nearest_atoms": ["Ni 0.00 0.00 0.00", "S -0.58 2.12 0.57", "S 0.58 -2.12 -0.57", "S -2.13 -0.62 0.64", "S 2.13 0.62 -0.64", "S 3.28 -0.58 0.59", "S -3.28 0.58 -0.60", "S -0.56 -3.38 0.63", "S 0.56 3.38 -0.63"]}], "lowest_neutral_shapes_of_the_search": [{"method": "r²SCAN+rVV10, roughly, in the small cell", "above_the_lowest_eV": 0.0, "net_spin_μB": 0, "structure": "One Ni lies on a site of Pd, with 4 S at 2.18 (×2) and 2.20 (×2) Å."}, {"method": "r²SCAN+rVV10, roughly, in the small cell", "above_the_lowest_eV": 1.36, "net_spin_μB": 0, "structure": "One S lies 0.15 Å outwards and 1.15 Å sideways from a site of S, with 1 S at 2.06 Å, 1 Ni at 2.21 Å and 1 Pd at 2.40 Å. From it, that site's other neighbours are 1 Pd at 3.54 Å. One Ni lies 0.31 Å along the normal and 0.20 Å sideways from a site of Pd, with 4 S at 2.13, 2.17, 2.21 and 2.26 Å. From it, that site's other neighbours are 1 S at 3.38 Å. Those two sites are 3.38 Å apart. Of the host's atoms, these have drawn together: Pd–S from 3.38 to 2.38 Å. The sheet bends by 0.3 Å across the cell."}], "run_times": ["r²SCAN+rVV10 single point in our DFT code (48 atoms): 17 s on 4 vCPUs (AMD EPYC).", "r²SCAN+rVV10 rough relaxations of the search, up to eight in turn, in our DFT code, 17 runs (48 atoms): 55 to 2,761 s each on 4 vCPUs (AMD EPYC, Intel Xeon).", "relaxations with a learned potential, and not DFT (48 atoms): 9 s on one shared H100.", "relaxations with the learned potential PET-MAD, and not DFT (48 atoms): 65 s on 16 vCPUs (Intel Xeon).", "r²SCAN+rVV10 single point in our DFT code, 4 runs (72 atoms): 18 to 93 s each on 16 vCPUs (AMD EPYC, Intel Xeon).", "r²SCAN+rVV10 relaxation in our DFT code, 13 runs (72 atoms): 68 to 377 s each on 16 vCPUs (AMD EPYC, AMD EPYC 9755, Intel Xeon).", "HSE06 single point in our DFT code (72 atoms): 10 s on one H200.", "HSE06 relaxation in our DFT code, 3 runs (72 atoms): 11 to 15 s each on one H100.", "HSE06 search for a lower electronic state in our DFT code, 2 runs (72 atoms): 30 to 38 s each on one H100.", "r²SCAN+rVV10 search for a lower electronic state in our DFT code, 2 runs (72 atoms): 217 to 469 s each on 16 vCPUs (Intel Xeon).", "screened hybrid single point in our DFT code (72 atoms): 20 s on one H100.", "screened hybrid single point with a search for a lower electronic state in our DFT code, 2 runs (72 atoms): 27 to 59 s each on one H100.", "rev-vdW-DF2 single point in our DFT code (72 atoms): 16 s on 16 vCPUs (AMD EPYC).", "rev-vdW-DF2 relaxation with a search for a lower electronic state in our DFT code, 2 runs (72 atoms): 93 to 252 s each on 16 vCPUs (Intel Xeon).", "r²SCAN+rVV10 spin–orbit single point in our DFT code (72 atoms): 13 s on one H100.", "r²SCAN+rVV10 spin–orbit single point with a search for a lower electronic state in our DFT code, 2 runs (72 atoms): 14 to 35 s each on one H100."]}